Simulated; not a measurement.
{"formula": "TiTaCrRu", "space_group": "P4mm", "property": "Bader charges", "method": {"name": "r²SCAN, with Bader's analysis of the density", "program": "our DFT code", "known_error": "In our tests on over 100 crystals, our DFT code's and VASP's mean charges of an element differed by 0.01 e in the median, and by about 0.3 e at most, in perchlorates, where our DFT code's match a calculation with all the electrons."}, "notes": ["A Bader charge is not an oxidation state: in a salt it's usually smaller, and in an alloy it also counts how the atoms share the space.", "Our own script averages the atoms' charges, and gives any maximum of the density on a bond between two like atoms of a non-metal or metalloid to those atoms.", "Electrons between the atoms, as in an electride, count as an atom's unless the density has a maximum there.", "The values leave out spin–orbit coupling.", "The remaining notes are on the crystal's structure and ground state.", "r²SCAN puts the magnetic metals Cr, Fe and Co too low in energy beside many of their compounds, so one that has been made can seem unstable, most of all where that element is among its competing phases.", "r²SCAN can give a metal moments that are too large, or that the real one lacks, and can choose the wrong order."], "values": {"mean_charges_e": {"Ti": 1.24, "Ta": 0.68, "Cr": -0.49, "Ru": -1.44}, "mean_basin_volumes_Å3": {"Ti": 10.0, "Ta": 14.9, "Cr": 14.7, "Ru": 19.4}}, "structure": {"cell": {"a": 3.081, "c": 6.22}, "sites": [["Ti", "1a", 0, 0, 0], ["Ta", "1a", 0, 0, 0.4912], ["Cr", "1b", 0.5, 0.5, 0.2442], ["Ru", "1b", 0.5, 0.5, 0.7487]], "relaxed_in": "r²SCAN", "starting_structure": "a calculated one from the Alexandria database"}, "ground_state": {"method": "r²SCAN", "program": "our DFT code", "energy_above_hull_meV_per_atom": 78, "magnetic_order": "ferromagnetic"}, "run_times": {"this_property": ["Our DFT code, r²SCAN single point with Bader charges (4 atoms, 3,600 k-points, spin-polarised): 3.5 min on 4 vCPUs (Intel Xeon)."]}}